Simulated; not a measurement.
{"film": "amorphous InGaZnO₄ (cooled at 270 K/ps)", "defect": "one added H", "method": "Plane-wave PAW DFT in VASP 6.6.1, with the potentials In_d, Ga_d_GW, Zn, O and H, at 450 eV, in a periodic amorphous cell of about 72 metal atoms, made self-consistent at the one k-point (¼, ¼, ¼). Each run begins with a rough one in PBEsol, which in a charged cell gives a BRMIX warning, as it starts from neutral atoms. Every run is a single point at a structure that r²SCAN relaxed in our DFT code, in a cell that a learned potential had quenched. A defect's structure is a minimum from a search about one site. It needn't be the lowest there, nor its charge the stable one. The cell has one defect for about 100 O, and a uniform background cancels any charge. Its O are matched to the perfect film's by the least movement, which also names any vacant site, and a distance from the defect is from the nearest of that site and its H. The O K edge is the absorption of X-rays by one O's 1s electron, in the dipole approximation, as the mean of three polarisations. The cell is made self-consistent, without spin, with a whole 1s electron or half of one taken from that O and from the cell, in the meta-GGA r²SCAN or LAK. With that density held, the empty levels are found at four special k-points. A line's energy is its level, plus the cost in total energy of the whole hole in the same functional, plus one constant for each method, which puts crystalline ZnO's highest peak at 537.6 eV, the median of seven published spectra, which span 1.1 eV. Lines are Gaussians, 1 eV wide at half height, and there are no vibrations or excitations of a second electron. Everything is for 528 to 548 eV. The edge is where the cross-section first reaches 0.25 Mb, the mean energy is weighted by it, and a peak is a maximum that stands out by 3% of the highest. An initial-state shift is the depth of r²SCAN's 1s level with no hole, less the mean in the perfect cell. For that, the levels of the half of the atoms that lie furthest from the defect are aligned with the perfect cell's. The O is the hydroxyl's, or at a vacancy the one within 4 Å whose level the vacancy changes most, up or down. It's compared with the O at the same site of the perfect film. A film's spectrum would be the mean over all its O. The initial-state shifts aren't corrected for the charged defect's periodic images or background. In, Ga and Zn count as bonded to O within 2.65, 2.35 and 2.5 Å, and to H within 2.45, 2.2 and 2.25, and H to O within 1.3.", "film's_making": "The film is modelled by 8 cubic, periodic and stoichiometric cells of 168 atoms, with no surface and no hydrogen of their own. A learned potential cooled each from a melt, at 270 K/ps from 1,900 to 700 K, at no pressure. r²SCAN relaxed the cells to zero pressure, though a cube keeps a shear stress of about 1 GPa, and aged them: it put a vacancy (neutral, and +2) or a proton at each O, or a hydride beside each metal atom, relaxed, undid that and relaxed again, and kept any form that was over 0.04 eV lower with no O–O or metal–metal bond. A wider search can still find lower ones. A sputtered or ALD film isn't made so, and its structure may differ.", "known_errors": "At three sites in r²SCAN with a whole hole, a 3×3×3 mesh in place of the four k-points changed the cross-section by 1% on average, and moved the edge and peaks by at most 0.1 eV, though a faint peak can come or go. No larger cell was tried, and no second code has repeated a spectrum.", "lab_check": "Six measured peaks of crystalline β-Ga₂O₃, In₂O₃ and Mg(OH)₂ were compared with our nearest ones. On the scale that we had fixed beforehand, from the highest peaks of ZnO and MgO, r²SCAN's with a whole hole were 1.0 eV off on average, or 30% of the peaks' spacing, which misses our bar of 15%. That matched different peaks of MgO, so after seeing the spectra we set the scale here on ZnO alone. On it the miss is 0.5 eV (15%) with a whole hole in either functional, which is no fresh test. Half a hole does as well on the oxides, but gives no separate first peak in the hydroxide. The heights weren't checked, and we found no measured spectrum of a film like these or of a defect.", "series": "O K edges: added H atoms in amorphous InGaZnO₄ (cooled at 270 K/ps)", "cell": {"name": "cell 7, site 73", "atoms_with_no_defect": "In24 Ga24 Zn24 O96", "side_Å": 12.9, "film's_density_g/cm³": 5.75}, "charge": "+1", "hydrogen_is": "a hydroxyl", "atoms_within_4_Å_of_the_defect_or_described_below,_by_their_numbers_in_this_cell,_xyz_in_Å": "H 168: 0.00 0.00 0.00; O 165: 0.22 0.58 -0.75; O 117: -1.35 1.40 1.57; Zn 60: -2.17 1.51 -0.11; In 3: 0.40 -0.67 -2.53; In 10: 2.02 1.70 -0.39; O 143: -0.43 -2.27 -1.36; O 105: -1.57 -1.86 1.27; O 89: 2.96 0.26 0.80; O 157: 1.15 -1.28 2.69; Ga 42: -0.09 2.55 2.19; Ga 28: -0.61 -1.89 2.78; O 128: 2.13 -1.83 -2.00; O 109: 1.38 2.95 1.15; Ga 32: -1.74 -3.05 -0.28; In 12: 2.74 -1.77 1.45; Ga 24: 1.14 -3.23 -1.29; O 116: -3.34 0.68 -1.33; O 150: -1.33 0.10 -3.47; Zn 54: -2.36 0.75 3.13", "O": "atom 165", "is": "a hydroxyl's O", "neighbours_(and_how_many_O_each_metal_has)": "In at 2.15 Å (5 O), In at 2.19 Å (6 O); H at 0.972 Å", "from_the_defect_Å": 0.97, "in_the_perfect_film": "Zn at 1.99 Å (4 O), In at 2.03 Å (4 O), In at 2.09 Å (6 O)", "moved_from_there_Å": 0.35, "initial-state_shift_in_r²SCAN_eV": 1.03, "of_which_the_change_from_the_perfect_film_eV": 1.54, "absorption_in_the_perfect_film": {"cross-section_in_Mb_at_every_0.5_eV_from_528_eV": {"r²SCAN, whole hole": "0.00 0.00 0.00 0.01 0.07 0.18 0.26 0.32 0.43 0.60 0.73 0.70 0.66 0.70 0.84 0.97 0.96 0.76 0.64 0.68 0.75 0.74 0.67 0.58 0.46 0.40 0.37 0.32 0.28 0.25 0.25 0.26 0.29 0.30 0.29 0.31 0.33 0.32 0.33 0.36 0.39", "r²SCAN, half a hole": "0.00 0.00 0.00 0.03 0.09 0.17 0.28 0.38 0.48 0.58 0.64 0.65 0.65 0.72 0.91 1.13 1.05 0.88 0.84 0.93 0.98 0.94 0.87 0.76 0.66 0.59 0.50 0.41 0.35 0.30 0.29 0.33 0.34 0.33 0.34 0.37 0.36 0.35 0.36 0.38 0.41", "LAK, whole hole": "0.00 0.00 0.00 0.02 0.09 0.19 0.25 0.32 0.44 0.62 0.73 0.68 0.67 0.76 0.90 0.96 0.88 0.70 0.63 0.67 0.72 0.70 0.63 0.53 0.42 0.37 0.35 0.31 0.28 0.26 0.25 0.26 0.28 0.29 0.29 0.32 0.34 0.32 0.32 0.36 0.39"}, "peaks_in_eV_(and_Mb)": {"r²SCAN, whole hole": "533.1 (0.73), 535.7 (0.99), 538.1 (0.76)", "r²SCAN, half a hole": "535.6 (1.14), 537.9 (0.98)", "LAK, whole hole": "533.0 (0.73), 535.5 (0.96), 538.1 (0.72)"}, "edge_eV": {"r²SCAN, whole hole": 530.94, "r²SCAN, half a hole": 530.87, "LAK, whole hole": 531.03}, "mean_energy_eV": {"r²SCAN, whole hole": 538.02, "r²SCAN, half a hole": 538.21, "LAK, whole hole": 537.96}}, "absorption_with_the_defect": {"cross-section_in_Mb_at_every_0.5_eV_from_528_eV": {"r²SCAN, whole hole": "0.00 0.00 0.00 0.00 0.00 0.00 0.00 0.00 0.02 0.08 0.15 0.26 0.51 0.94 1.32 1.46 1.47 1.21 0.88 0.89 0.92 0.74 0.61 0.60 0.59 0.61 0.59 0.51 0.41 0.36 0.34 0.32 0.33 0.36 0.36 0.32 0.30 0.32 0.38 0.45 0.49", "r²SCAN, half a hole": "0.00 0.00 0.00 0.00 0.00 0.00 0.00 0.01 0.03 0.08 0.15 0.25 0.39 0.57 0.73 0.81 0.95 1.21 1.27 1.20 1.10 1.02 1.05 0.99 0.87 0.83 0.78 0.68 0.59 0.51 0.42 0.39 0.42 0.43 0.40 0.37 0.34 0.35 0.41 0.52 0.57", "LAK, whole hole": "0.00 0.00 0.00 0.00 0.00 0.00 0.00 0.00 0.03 0.10 0.16 0.27 0.57 1.07 1.44 1.49 1.37 1.10 0.82 0.82 0.85 0.73 0.58 0.54 0.55 0.58 0.60 0.52 0.42 0.36 0.34 0.33 0.33 0.35 0.35 0.32 0.29 0.31 0.38 0.44 0.48"}, "peaks_in_eV_(and_Mb)": {"r²SCAN, whole hole": "535.8 (1.49), 537.8 (0.93)", "r²SCAN, half a hole": "536.8 (1.28), 544.3 (0.43)", "LAK, whole hole": "535.3 (1.50), 537.8 (0.86), 540.8 (0.60)"}, "edge_eV": {"r²SCAN, whole hole": 533.48, "r²SCAN, half a hole": 533.48, "LAK, whole hole": 533.44}, "mean_energy_eV": {"r²SCAN, whole hole": 538.96, "r²SCAN, half a hole": 539.6, "LAK, whole hole": 538.88}}, "change_from_the_perfect_film_eV": {"edge": {"r²SCAN, whole hole": 2.54, "r²SCAN, half a hole": 2.61, "LAK, whole hole": 2.42}, "mean energy": {"r²SCAN, whole hole": 0.94, "r²SCAN, half a hole": 1.39, "LAK, whole hole": 0.92}}, "run_times": ["r²SCAN ground state, with core levels and field gradients, in VASP, 2 runs (168 to 169 atoms): 617 to 680 s each on 16 vCPUs (AMD EPYC, Intel Xeon).", "r²SCAN single point with a core hole, and its absorption at that density, in VASP, 2 runs (168 to 169 atoms): 1,655 to 2,187 s each on 16 vCPUs (AMD EPYC, Intel Xeon).", "r²SCAN single point with half a core hole, and its absorption at that density, in VASP, 2 runs (168 to 169 atoms): 1,889 to 2,115 s each on 16 vCPUs (AMD EPYC).", "LAK single point with a core hole, and its absorption at that density, in VASP, 2 runs (168 to 169 atoms): 2,281 s each on 16 vCPUs (AMD EPYC, Intel Xeon).", "LAK ground state, with core levels and field gradients, in VASP, 2 runs (168 to 169 atoms): 823 to 944 s each on 16 vCPUs (AMD EPYC)."]}